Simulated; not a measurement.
{"layers_of": "CHC", "formula": "C2H", "series": "Only the coverage changes.", "face": "PtSi(011)", "about": "Part of a network of reactions for the thermal atomic layer deposition of PtSi on itself. The slab was cut from the crystal at rev-vdW-DF2's lattice (a = 5.657, b = 3.626, c = 5.967 Å), and is 8.2 Å thick, with its lowest 50% of atoms held and Si outermost. In rev-vdW-DF2 it had the lowest surface energy of 37 endings of 9 low-index faces that aren't polar, each in its smallest cell, at chemical potentials midway between those of the film's equilibria with its two neighbouring solids. In rev-vdW-DF2's tests of this slab with Cl, CO and an adatom, a finer k-mesh than the energies' moved an energy of adsorption by up to 0.02 eV (1.4%), and more held layers by 0.11 eV (9.7%), where the percentages are of those energies' mean size.", "method": "Plane-wave PAW DFT in our DFT code. rev-vdW-DF2 made the structures and vibrations, from starts that learned potentials proposed, and r²SCAN+rVV10, optB88-vdW and RPBE are single points on those structures. optB88-vdW is close kin to rev-vdW-DF2, so their agreement shows little. RPBE has no dispersion, so it binds large fragments too weakly, to the slab and to each other. A star marks what is adsorbed. Energies are electronic, with no zero-point energy unless they say so. PET-MAD ran with D3 dispersion. The slab is Pt48Si48, with its lowest 48 atoms held, in a cell of 1.58 nm² by 27.5 Å, with a dipole correction. Its k-mesh is 2×2 shifted for structures and 2×2 shifted for energies, which are extrapolated from a Gaussian smearing of 0.2 eV. Each energy had a search for lower electronic states. rev-vdW-DF2's also tested for a magnet, and the other methods have spin only where it found one. Each layer is the lowest that was found with every copy whole and touching the slab, and with no atom of the slab over about 1.8 Å from its site. It has to repeat with the cell, so an order that doesn't fit is missed. Copies may not come within bonding distance, of about 1.25 single bonds, except by metal, Si or B atoms, or as bare P. Nothing here tests a layer against breaking up, or against a compound of the film.", "known_errors": ["Against 9 binding energies of H, O and small molecules on Ru, Rh and Ir, derived from measurements, the mean absolute error was 0.33 eV (29% of the mean size) in rev-vdW-DF2, 0.49 (43%) in r²SCAN+rVV10, 0.33 (29%) in optB88-vdW and 0.29 (25%) in RPBE. In rev-vdW-DF2, all of them were too strong. RPBE's error is mostly that of NH₃ and two alkanes, which it binds too weakly or not at all. In rev-vdW-DF2, 7 differences between them of over 0.2 eV (0.61 on average) were 25% off, and 100% had the right sign. So rev-vdW-DF2 missed our pass mark (0.2 eV and 25%, with differences under 50% off and 85% right in sign). Trends between faces are barely tested. No measured case had a halogen, a precursor or a large ligand, or was on Mo or a compound.", "Against the 7 densest layers seen in vacuum on Ru and Rh, the mean absolute error was 0.10 of a layer (17% of the mean size) in rev-vdW-DF2, 0.14 (23%) in r²SCAN+rVV10, 0.10 (17%) in optB88-vdW and 0.08 (14%) in RPBE. Ours end where one more molecule binds by under 30 kT, partly at assumed temperatures, and Cl's and Br's were 56% and 31% too dense in rev-vdW-DF2, though slow sticking may limit the measured ones. Against 2 measured falls of binding with coverage on Ru, the mean absolute error was 0.18 eV (41% of the mean size) in rev-vdW-DF2, 0.15 (34%) in r²SCAN+rVV10, 0.18 (40%) in optB88-vdW and 0.07 (16%) in RPBE. So rev-vdW-DF2 met our pass mark (20% in the layers, and 0.2 eV and 50% in the falls). No measured case was of a large ligand, or on Mo or a compound.", "For 42 random fragments and faces, a search twice as long from another seed differed by 0.010 eV a copy on average over 216 counts (4% of their mean change with coverage), and 0.24 at worst, where no atom of the slab had moved by over 0.8 Å. Where one had, it was 0.037 eV a copy on average over 69 counts (11% of their mean change with coverage), and 0.23 at worst.", "In 54 random cases with no spin in the narrower cells, VASP's r²SCAN+rVV10 gave the changes in a copy's mean energy with coverage within 0.011 eV of this program's on average (2.4% of their mean size), and 0.05 eV at worst."], "search": "At each count the learned potential PET-MAD began 80 to 112 relaxations, of ordered and random arrangements and of changes to the lowest. Another learned potential also ranked the lowest, with short anneals. DFT relaxed up to 4 of each count, and a lower one may exist.", "reaction": "2 CH4(g) → CHC* + 3.5 H2(g)", "how_to_read": "A further copy's energy is the mean for those added since the row before. Structures have z from the clean slab's highest atom. Distances between copies leave out H. Only the last listed copy vibrates, with everything else still, and it needn't be a typical one.", "clean_face_in_rev-vdW-DF2": {"sides_Å": [[13.3, 0.0], [-5.96, 11.88]], "repeats_of_its_smallest_cell": 4, "work_function_eV": 5.07, "highest_atoms_Å": "Si 3.23 7.17 -1.88; Si -1.58 10.14 -1.88; Si 8.04 4.20 -1.88; Si -0.44 1.22 -1.88; Si 4.39 10.55 -1.88; Si 5.53 1.64 -1.88; Si 9.20 7.59 -1.88; Si 0.72 4.61 -1.88; Pt 5.21 8.37 -1.12; Pt 0.40 11.34 -1.12; Pt 10.02 5.40 -1.12; Pt 1.54 2.43 -1.12; Pt 10.53 0.98 -1.12; Pt 5.72 3.95 -1.12; Pt -3.91 9.89 -1.12; Pt 0.90 6.92 -1.12; Pt 7.83 1.90 -0.97; Pt 3.02 4.87 -0.96; Pt 6.69 10.82 -0.96; Pt -1.80 7.84 -0.97; Pt 2.43 9.34 -0.97; Pt 3.58 0.42 -0.97; Pt 7.24 6.37 -0.97; Pt -1.24 3.40 -0.97; Si 0.15 9.08 0.00; Si 1.30 0.17 0.00; Si 4.96 6.11 0.00; Si 9.77 3.14 0.00; Si 2.66 11.63 0.00; Si 3.81 2.72 0.00; Si 7.48 8.66 0.00; Si -1.00 5.69 -0.01"}, "layers": [{"copies": 1, "per_nm²": 0.6, "each_further_copy_eV": {"rev-vdW-DF2": 3.52, "r²SCAN+rVV10": 3.74, "optB88-vdW": 3.41, "RPBE": 3.81, "range": "0.40 eV, 11% of their mean size (0.33 eV without RPBE)", "signs": "agree"}, "in_rev-vdW-DF2": {"copies_by_their_bonds": {"C to 1 Si": 1}, "bonds_to_the_slab_Å": {"C–Si": "1.81"}, "mean_bader_charge_e": -0.77, "work_function_eV": 4.83, "largest_move_of_a_slab_atom_Å": 0.06, "the_last_copy's_wavenumbers_cm-1": "58 68 266 283 463 660 661 2041 3365", "structure_Å": "C 7.83 8.42 1.69; C 8.05 8.24 2.88; H 8.25 8.08 3.92"}}, {"copies": 4, "per_nm²": 2.5, "each_further_copy_eV": {"rev-vdW-DF2": 3.52, "r²SCAN+rVV10": 3.73, "optB88-vdW": 3.4, "RPBE": 3.83, "range": "0.43 eV, 12% of their mean size (0.33 eV without RPBE)", "signs": "agree"}, "mean_of_all_copies_eV": {"rev-vdW-DF2": 3.52, "r²SCAN+rVV10": 3.74, "optB88-vdW": 3.41, "RPBE": 3.82}, "in_rev-vdW-DF2": {"copies_by_their_bonds": {"C to 1 Si": 4}, "bonds_to_the_slab_Å": {"C–Si": "1.81"}, "to_the_nearest_other_copy_Å": "3.88 to 4.82", "mean_bader_charge_e": -0.77, "work_function_eV": 4.29, "largest_move_of_a_slab_atom_Å": 0.06, "the_last_copy's_wavenumbers_cm-1": "65 71 267 281 460 649 651 2040 3369", "structure_Å": "C 9.39 3.32 1.70; C 9.10 3.45 2.87; H 8.84 3.57 3.91; C 2.99 11.35 1.70; C 3.20 11.15 2.88; H 3.39 10.98 3.92; C 4.17 2.47 1.69; C 4.42 2.28 2.87; H 4.64 2.11 3.91; C -0.63 5.46 1.70; C -0.40 5.27 2.88; H -0.19 5.11 3.92"}}, {"copies": 8, "per_nm²": 5.1, "each_further_copy_eV": {"rev-vdW-DF2": 3.52, "r²SCAN+rVV10": 3.75, "optB88-vdW": 3.4, "RPBE": 3.86, "range": "0.46 eV, 13% of their mean size (0.35 eV without RPBE)", "signs": "agree"}, "mean_of_all_copies_eV": {"rev-vdW-DF2": 3.52, "r²SCAN+rVV10": 3.74, "optB88-vdW": 3.4, "RPBE": 3.84}, "in_rev-vdW-DF2": {"copies_by_their_bonds": {"C to 1 Si": 8}, "bonds_to_the_slab_Å": {"C–Si": "1.81"}, "to_the_nearest_other_copy_Å": "3.87 to 3.88", "mean_bader_charge_e": -0.77, "work_function_eV": 3.76, "largest_move_of_a_slab_atom_Å": 0.06, "the_last_copy's_wavenumbers_cm-1": "57 69 262 279 457 634 639 2040 3373", "structure_Å": "C 9.37 3.32 1.70; C 9.07 3.45 2.87; H 8.80 3.56 3.90; C 3.00 11.35 1.70; C 3.25 11.13 2.87; H 3.48 10.93 3.90; C 4.15 2.43 1.70; C 4.41 2.21 2.87; H 4.63 2.02 3.89; C -0.66 5.40 1.69; C -0.39 5.18 2.86; H -0.16 4.98 3.89; C 4.56 6.29 1.70; C 4.25 6.42 2.87; H 3.97 6.53 3.90; C 7.82 8.38 1.70; C 8.07 8.16 2.87; H 8.30 7.96 3.90; C 0.89 0.35 1.70; C 0.58 0.47 2.87; H 0.30 0.59 3.89; C -0.26 9.26 1.70; C -0.57 9.38 2.87; H -0.84 9.49 3.90"}}, {"copies": 10, "per_nm²": 6.3, "each_further_copy_eV": {"rev-vdW-DF2": 4.5, "r²SCAN+rVV10": 4.88, "optB88-vdW": 4.35, "RPBE": 5.37, "range": "1.02 eV, 21% of their mean size (0.53 eV without RPBE)", "signs": "agree"}, "mean_of_all_copies_eV": {"rev-vdW-DF2": 3.72, "r²SCAN+rVV10": 3.97, "optB88-vdW": 3.59, "RPBE": 4.15}, "in_rev-vdW-DF2": {"copies_by_their_bonds": {"C to 1 Si": 8, "C to 1 Pt; C to 1 Pt and 1 Si": 2}, "bonds_to_the_slab_Å": {"C–Pt": "2.37 to 2.42", "C–Si": "1.81 to 1.84"}, "to_the_nearest_other_copy_Å": "2.92 to 3.76", "mean_bader_charge_e": -0.77, "work_function_eV": 3.73, "largest_move_of_a_slab_atom_Å": 0.74, "the_last_copy_is_bonded": "C to 1 Si", "the_last_copy's_wavenumbers_cm-1": "63 67 268 280 451 629 636 2034 3367", "structure_Å": "C 5.98 5.74 0.98; C 7.14 5.42 1.28; H 7.99 4.97 1.78; C 0.45 4.77 1.80; C 1.12 4.32 2.72; H 1.75 3.91 3.48; C 0.86 0.43 1.67; C 0.53 0.64 2.82; H 0.23 0.84 3.83; C -0.13 9.33 1.75; C -0.37 9.56 2.92; H -0.57 9.78 3.95; C 9.62 3.28 1.73; C 9.56 3.37 2.95; H 9.51 3.43 4.02; C 3.09 11.36 1.68; C 3.42 11.16 2.84; H 3.72 10.99 3.85; C 3.53 7.11 1.79; C 2.86 7.55 2.71; H 2.23 7.95 3.48; C -1.83 6.40 0.96; C -2.63 7.30 1.29; H -3.38 7.90 1.78; C 7.62 8.64 1.77; C 7.72 8.64 2.98; H 7.79 8.64 4.05; C 4.23 2.48 1.69; C 4.55 2.29 2.85; H 4.85 2.11 3.86"}}, {"copies": 12, "per_nm²": 7.6, "mean_of_all_copies_eV": {"rev-vdW-DF2": 3.86, "r²SCAN+rVV10": 4.16, "optB88-vdW": 3.75, "RPBE": 4.36}, "in_rev-vdW-DF2": {"copies_by_their_bonds": {"C to 1 Si": 8, "C to 1 Pt; C to 1 Pt and 1 Si": 4}, "bonds_to_the_slab_Å": {"C–Pt": "2.10 to 2.38", "C–Si": "1.81 to 1.86"}, "to_the_nearest_other_copy_Å": "2.77 to 3.45", "mean_bader_charge_e": -0.78, "work_function_eV": 3.65, "largest_move_of_a_slab_atom_Å": 1.59, "the_last_copy_is_bonded": "C to 1 Si", "the_last_copy's_wavenumbers_cm-1": "71 91 258 288 457 613 642 2037 3373", "structure_Å": "C -1.84 5.98 2.28; C -2.17 6.14 3.44; H -2.49 6.29 4.45; C 2.83 11.41 1.67; C 2.93 11.28 2.88; H 3.02 11.15 3.94; C 0.50 5.73 0.42; C 1.55 5.00 0.82; H 1.58 4.40 1.74; C -3.79 9.49 2.56; C -3.16 9.92 3.50; H -2.60 10.32 4.32; C 8.27 7.18 1.13; C 7.95 6.00 1.37; H 7.84 5.06 1.88; C 5.58 2.86 0.60; C 6.65 2.18 0.94; H 6.87 1.64 1.87; C 3.19 2.54 2.16; C 2.95 2.48 3.35; H 2.72 2.40 4.40; C 4.91 6.26 1.78; C 4.77 6.36 2.99; H 4.63 6.44 4.05; C 6.90 9.59 1.12; C 5.68 9.84 0.99; H 4.67 10.03 1.33; C 0.64 0.55 1.61; C 0.02 0.86 2.61; H -0.53 1.13 3.49; C 9.72 3.13 1.81; C 9.58 3.04 3.02; H 9.47 2.98 4.08; C 0.11 9.07 1.72; C 0.11 9.00 2.94; H 0.11 8.91 4.00"}}, {"copies": 16, "per_nm²": 10.1, "mean_of_all_copies_eV": {"rev-vdW-DF2": 4.06, "r²SCAN+rVV10": 4.39, "optB88-vdW": 3.96, "RPBE": 4.67}, "in_rev-vdW-DF2": {"copies_by_their_bonds": {"C to 1 Si": 8, "C to 1 Pt; C to 1 Pt and 1 Si": 5, "C to 1 Pt": 2, "C to 1 Pt and 1 Si; C to 2 Pt and 1 Si": 1}, "bonds_to_the_slab_Å": {"C–Pt": "2.01 to 2.31", "C–Si": "1.82 to 1.88"}, "to_the_nearest_other_copy_Å": "2.90 to 3.18", "mean_bader_charge_e": -0.78, "work_function_eV": 3.68, "largest_move_of_a_slab_atom_Å": 1.19, "the_last_copy_is_bonded": "C to 1 Si", "the_last_copy's_wavenumbers_cm-1": "113 128 257 327 461 616 644 2043 3366", "structure_Å": "C -4.49 11.41 2.21; C -4.57 11.07 3.37; H -4.62 10.73 4.39; C -3.44 8.20 -0.48; C -4.01 8.73 0.67; H -3.35 9.05 1.49; C 2.69 11.44 1.82; C 2.71 11.08 2.99; H 2.72 10.79 4.02; C -1.87 5.72 2.21; C -2.43 5.80 3.28; H -2.96 5.87 4.21; C 0.72 1.79 0.52; C -0.30 2.48 0.98; H -0.75 2.42 1.98; C 4.96 5.49 2.35; C 4.98 5.28 3.55; H 5.00 5.06 4.60; C 6.45 9.66 1.01; C 5.84 10.72 1.30; H 5.27 11.43 1.87; C 4.22 7.73 0.60; C 3.15 8.42 0.92; H 2.57 8.41 1.85; C 0.74 5.83 0.64; C 1.84 5.19 0.98; H 2.07 4.67 1.92; C 7.57 7.73 2.86; C 7.60 7.46 4.05; H 7.61 7.22 5.09; C 9.07 4.59 0.43; C 8.00 5.21 0.91; H 7.53 5.01 1.88; C 10.13 2.42 2.27; C 10.40 2.12 3.42; H 10.61 1.84 4.43; C -1.55 11.69 0.99; C -1.08 11.38 2.07; H -0.63 11.11 3.00; C 0.13 8.72 1.78; C 0.12 8.30 2.92; H 0.06 7.93 3.93; C 7.01 2.17 1.06; C 6.62 2.35 2.20; H 6.24 2.51 3.19; C 3.49 2.65 1.87; C 3.06 2.51 3.00; H 2.69 2.35 4.00"}}, {"copies": 17, "per_nm²": 10.8, "mean_of_all_copies_eV": {"rev-vdW-DF2": 4.1, "r²SCAN+rVV10": 4.43, "optB88-vdW": 3.99, "RPBE": 4.72}, "in_rev-vdW-DF2": {"copies_by_their_bonds": {"C to 1 Si": 8, "C to 1 Pt; C to 1 Pt and 1 Si": 5, "C to 1 Pt": 2, "C to 1 Pt and 1 Si; C to 2 Pt and 1 Si": 1, "C to 1 Pt and 1 Si": 1}, "bonds_to_the_slab_Å": {"C–Pt": "2.01 to 2.27", "C–Si": "1.82 to 1.89"}, "to_the_nearest_other_copy_Å": "2.84 to 3.15", "mean_bader_charge_e": -0.79, "work_function_eV": 3.52, "largest_move_of_a_slab_atom_Å": 1.3, "the_last_copy_is_bonded": "C to 1 Si", "the_last_copy's_wavenumbers_cm-1": "115 133 258 330 461 611 638 2040 3367", "structure_Å": "C -4.48 11.41 2.27; C -4.66 11.08 3.43; H -4.81 10.75 4.43; C -3.48 8.31 -0.65; C -4.06 8.82 0.53; H -3.39 9.15 1.34; C 2.73 11.49 1.85; C 2.76 11.15 3.02; H 2.78 10.88 4.06; C -1.88 6.69 1.04; C -2.61 6.85 2.03; H -3.29 6.98 2.86; C 0.79 1.77 0.51; C -0.28 2.35 1.02; H -0.77 2.15 1.97; C 5.03 5.50 2.32; C 5.07 5.25 3.51; H 5.10 5.00 4.56; C 6.44 9.69 0.96; C 5.86 10.76 1.28; H 5.30 11.46 1.88; C 4.29 7.77 0.60; C 3.25 8.49 0.95; H 2.70 8.51 1.89; C 0.95 5.90 0.70; C 2.06 5.25 1.02; H 2.29 4.74 1.96; C 7.60 7.76 2.78; C 7.66 7.47 3.96; H 7.69 7.20 5.00; C 9.06 4.55 0.41; C 8.00 5.18 0.88; H 7.51 4.98 1.84; C -0.55 4.74 2.94; C -0.34 4.47 4.10; H -0.18 4.22 5.13; C 10.09 2.49 2.35; C 10.29 2.26 3.52; H 10.44 2.05 4.56; C -1.60 11.69 1.04; C -1.23 11.30 2.14; H -0.87 10.98 3.09; C 0.30 8.79 1.85; C 0.40 8.40 3.00; H 0.45 8.05 4.01; C 6.98 2.12 1.04; C 6.59 2.28 2.18; H 6.21 2.41 3.18; C 3.52 2.68 1.87; C 3.06 2.53 2.99; H 2.67 2.37 3.98"}}, {"copies": 18, "per_nm²": 11.4, "mean_of_all_copies_eV": {"rev-vdW-DF2": 4.42, "r²SCAN+rVV10": 4.76, "optB88-vdW": 4.31, "RPBE": 5.06}, "in_rev-vdW-DF2": {"copies_by_their_bonds": {"C to 1 Si": 8, "C to 1 Pt": 2, "C to 2 Pt and 1 Si": 2, "C to 1 Pt and 1 Si": 2, "C to 2 Pt; C to 2 Pt and 1 Si": 2, "C to 1 Si; C to 2 Pt": 1, "C to 1 Pt and 1 Si; C to 2 Pt and 1 Si": 1}, "bonds_to_the_slab_Å": {"C–Pt": "2.00 to 2.46", "C–Si": "1.82 to 1.91"}, "to_the_nearest_other_copy_Å": "2.57 to 3.05", "mean_bader_charge_e": -0.75, "work_function_eV": 3.04, "largest_move_of_a_slab_atom_Å": 1.47, "the_last_copy_is_bonded": "C to 1 Si", "the_last_copy's_wavenumbers_cm-1": "131 158 311 332 427 605 636 2040 3363", "structure_Å": "C 6.72 11.12 1.52; C 6.61 11.08 2.74; H 6.50 11.06 3.80; C 10.92 2.35 0.90; C 11.49 2.04 1.96; H 12.02 1.71 2.83; C -3.13 11.38 0.88; C -3.03 10.58 1.83; H -3.07 9.86 2.62; C 2.66 4.99 1.30; C 2.30 4.86 2.47; H 1.98 4.78 3.48; C 9.44 0.60 2.84; C 9.21 0.99 3.98; H 9.04 1.37 4.96; C -0.46 10.04 2.12; C -0.33 10.50 3.25; H -0.22 10.90 4.23; C -0.14 6.34 2.56; C -0.36 6.70 3.70; H -0.51 7.03 4.71; C 7.82 8.34 1.75; C 7.95 7.99 2.91; H 8.02 7.68 3.93; C 9.19 4.16 2.08; C 9.37 4.69 3.16; H 9.51 5.16 4.12; C 4.10 9.32 0.37; C 4.06 10.00 1.49; H 4.76 9.80 2.31; C 7.80 0.12 0.64; C 6.76 0.89 0.78; H 5.97 1.21 1.45; C -1.93 6.20 0.55; C -2.98 6.92 0.75; H -3.74 7.28 1.44; C 6.54 5.39 0.86; C 6.67 4.60 1.81; H 6.63 3.89 2.61; C 1.35 8.41 0.71; C 1.88 8.02 1.77; H 2.43 7.64 2.61; C 4.77 7.00 2.30; C 4.72 7.30 3.48; H 4.66 7.59 4.51; C 4.27 2.43 1.73; C 4.47 2.14 2.90; H 4.61 1.89 3.93; C 0.48 3.62 -0.69; C 0.01 4.01 0.55; H 0.08 3.34 1.41; C 1.20 1.42 2.21; C 1.23 1.95 3.30; H 1.25 2.43 4.26"}}], "denser_layers": "With 20 copies DFT's relaxations left no such layer: one of the slab's atoms left its site (3 starts). Beyond 17 in the cell further copies bind over 3.5 eV more weakly than a lone one in rev-vdW-DF2, so those rows are forced packings. A real layer may saturate well before that, or take up more by rebuilding the face further.", "lower_structures": ["In rev-vdW-DF2, with 18 in the cell, a start in which two copies came within bonding distance ended 2.94 eV a cell lower, so that layer is at best metastable."], "whether_the_methods_agree_on_further_copies": {"margin_eV": 0.05, "on_each_member's_sign": {"agree": 4, "disagree": 0}, "on_each_pair's_order": {"agree": 3, "disagree": 0, "too_close_to_tell": 3}}, "doubts": ["Some of these results are doubtful; see the notes after them."], "notes_on_the_results": {"doubts": ["With 12, 16, 17, 18 in the cell, atoms of the slab move by up to 1.6 Å, which the listed structures don't show. So those energies include a lifting of atoms or a rebuilding of the face, which wasn't searched for itself. They can lie several eV a cell above the lowest, so no further copy's energy is listed between such a row and the next."]}, "run_times": ["a search for a fragment's layers with the learned potential PET-MAD (168 atoms): 6,867 s on 16 vCPUs (AMD EPYC).", "anneals by molecular dynamics, and relaxations with a learned potential, and not DFT, 9 runs (99 to 156 atoms): 94 to 139 s each on one shared H100.", "relaxations with a learned potential, and not DFT, 9 runs (99 to 156 atoms): 1 to 3 s each on one shared H100.", "rev-vdW-DF2 relaxation of a slab in our DFT code, 34 runs (96 to 156 atoms): 43 to 1,055 s each on 16 vCPUs (AMD EPYC, Intel Xeon).", "rev-vdW-DF2 single point on a slab in our DFT code, with a search for lower electronic states, 10 runs (96 to 150 atoms): 36 to 606 s each on 16 vCPUs (AMD EPYC, Intel Xeon).", "r²SCAN+rVV10 single point on a slab in our DFT code, with a search for lower electronic states, 9 runs (96 to 150 atoms): 139 to 402 s each on 16 vCPUs (AMD EPYC, Intel Xeon).", "optB88-vdW single point on a slab in our DFT code, with a search for lower electronic states, 9 runs (96 to 150 atoms): 39 to 105 s each on 16 vCPUs (AMD EPYC).", "RPBE single point on a slab in our DFT code, with a search for lower electronic states, 9 runs (96 to 150 atoms): 25 to 76 s each on 16 vCPUs (AMD EPYC).", "rev-vdW-DF2 force constants of an adsorbate by finite differences in our DFT code, 8 runs (99 to 150 atoms): 645 to 866 s each on 16 vCPUs (AMD EPYC)."]}